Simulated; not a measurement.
{"property": "binding of a point defect to a dislocation", "host": "ZnSe", "host_structure": "zinc-blende", "dislocation": "perfect screw dislocation", "burgers_vector": "1/2⟨110⟩, 4.01 Å long", "line": "⟨110⟩", "form": "another bonding, which relaxed from the start 'glide set, reconstructed with a double period'", "defect": "In in place of Zn", "series": ["Substitutes for Zn, and its vacancy, at the perfect screw dislocation (glide set) in ZnSe, by defect", "In in place of Zn at the dislocations of ZnSe, by dislocation"], "definition": "The defect's energy in the perfect crystal less that at its best place found at the core, each over the same cell without it, so that a positive value means attraction. The defect is defined by the atoms added and removed, and may take any shape. The main value has the Fermi level at the middle of each method's own gap, and on each side the charge that HSE06 makes stable there, among those found. The cores' own bands keep their filling.", "cell": "A periodic cell of 576 atoms, 16.0 Å long along the line, has two straight dislocations of opposite sign. Each lies 20 Å from the nearest other, and the cell was strained to cancel its mean stress, except along the line. They were begun undissociated, and the cell is too small for widely split partials. One dislocation takes the defect.", "method": "Plane-wave PAW DFT in our DFT code, at 0 K, with no vibrations or spin–orbit coupling. Every run has a cutoff of 330 eV (the middle of its fade, and below the program's default for many elements), with our DFT code's larger frozen core for Se, and Gaussian smearing of 0.01 eV. r²SCAN relaxed the structures, at its own lattice. The values in HSE06 and a dielectric-dependent r²SCAN hybrid (15.6% exact exchange, which is 1/ε∞ in r²SCAN) are single points on those. Each supercell's energy follows our DFT code's search for lower electronic states, magnetic ones included. The reference is a perfect supercell of 576 atoms with the same length along the line. Forces are under 0.02 eV/Å, at the k-point (¼, ¼, ¼). Charged cells have Kumagai and Oba's correction, with r²SCAN's static permittivity (a mean of 9.5), and the two cells are aligned by the potential at the atoms farthest from the cores. A charge counts only where our own test finds its carriers bound to the defect, and not spread through the cell or along a core. A carrier that only a hybrid's own relaxation would trap is missed.", "search": "At the core the learned potential PET-MAD made 56 relaxations, from unlike sites and from random leaps. At each charge of the main search another learned potential relaxed 36 starts. DFT relaxed 22 structures: the lowest of those and some sites picked for their strain or bonding, and at other charges its own lowest and some with a bond opened. The perfect crystal was searched likewise, with 6 in DFT.", "known_errors": "This kind of calculation missed its small check against measurements. In Si, r²SCAN binds neutral O 44% and neutral B 90% more strongly than measured, and neutral Au 53% more weakly, though measurements average over sites. A weaker check of sites, mostly against images of nitride alloys, passed with 9 of 10: in eight cases in GaN, AlN and diamond (four from one experiment) r²SCAN puts the solute on the observed side of the core, as its size alone would, and in GaN it picks the dislocation that gathers more Al, but not the one that gathers more Mg. Binding energies in other hosts, and the charge levels, are unchecked. In 15 repeats, a cell with 1.8 times the atoms changed r²SCAN's binding by 0.025 eV (3%) on average, and by up to 0.08 eV (20%) for a charged dopant in GaAs. In 5, a longer line changed it by 0.016 eV (1%) on average. In 29 random cases, two searches from different seeds, one twice as wide and neither with exchanges of atoms, gave main values within 0.05 eV in 25. For a vacancy and an interstitial in SiC they differed by 0.6 and 0.7 eV (19 and 66%). In 6 cases the energy at some charge differed by over 0.1 eV, so the other charges and the levels are less sure. On 67 bindings in 14 semiconductors, r²SCAN in VASP differed by 0.024 eV (2%) on average, and at most by 0.18 eV (43%), for Cu in InP. That leaves out five in which VASP ended in another spin state, and those in which it gave no value. In 58 tests of r²SCAN, PBEsol and RPBE on small cells, these settings gave forces within 0.5% of those at 600 eV with the default cores.", "charge": {"at_the_core": 1, "in_the_perfect_crystal": 1}, "binding_energy_eV": {"r²SCAN": 0.34, "HSE06": 0.33, "dielectric-dependent r²SCAN hybrid": 0.34}, "agreement": "All find attraction. They span 0.01 eV, or 3% of their mean size.", "by_charge": {"+1": {"r²SCAN at the core": "4 Se at 2.58–2.72 Å, 0.0 μB", "r²SCAN in the perfect crystal": "4 Se at 2.59 Å, 0.0 μB", "binding_eV": {"r²SCAN": 0.34, "HSE06": 0.33}}, "0": {"r²SCAN at the core": "4 Se + 1 Zn at 2.56–3.09 Å, 1.0 μB", "r²SCAN in the perfect crystal": "leaves electrons in a band"}, "−1": {"r²SCAN at the core": "1 Zn + 3 Se at 2.52–2.81 Å, 0.0 μB", "r²SCAN in the perfect crystal": "3 Se + 3 Zn at 2.75–3.06 Å, 0.0 μB, and metastable, as freeing carriers to a band gains 0.75 eV"}, "−3": {"r²SCAN at the core": "leaves electrons in a band", "r²SCAN in the perfect crystal": "leaves electrons in a band"}}, "charge_levels": {"about": "Transitions between the charges that count, in eV above the perfect crystal's valence edge, so with no shallow, hydrogen-like ones. HSE06 has only the charges that r²SCAN makes stable, or nearly so, in or near its gap, at the core or in the crystal. The core's are given only within the window in which the clean core stays neutral, as judged by the clean array's bands and by opening or forming a bond to trap two carriers, with like trials of one. Here it's narrowed by a deeper trap, which separate runs found by relaxing a guest's charged form without the guest.", "r²SCAN": {"crystal's_gap": 1.88, "in_the_perfect_crystal": "none found", "window": [0.12, 1.77], "at_the_core": {"+1/−1": 1.41}, "binding_eV_with_the_Fermi_level_at_the_window's_ends": [0.34, 1.05]}, "HSE06": {"crystal's_gap": 2.42, "in_the_perfect_crystal": "none found", "window": [0.4, 2.31], "at_the_core": {"+1/−1": 1.84}, "binding_eV_with_the_Fermi_level_at_the_window's_ends": [0.33, 1.27]}}, "by_place": {"about": "r²SCAN's binding at each unlike place that it relaxed, with the charge +1 there and in the perfect crystal.", "columns": ["x from the core's middle (Å)", "y", "the clean site's volume (% over the crystal's)", "nearest atoms", "binding (eV)"], "rows": [[2.7, 0.0, 0.1, "4 Se at 2.58–2.72 Å", 0.34], [4.1, -3.2, 0.0, "4 Se at 2.53–2.62 Å", 0.22], [-0.7, 0.3, 11.8, "4 Se at 2.52–2.72 Å", 0.11], [9.9, -9.7, 0.2, "4 Se at 2.59 Å", 0.02, "between the dislocations"], [-2.1, 3.5, -1.8, "4 Se at 2.58–2.61 Å", -0.07]]}, "structures_in_r²SCAN": {"about": "Of the main states. Atoms are given in Å from the guest, with z along the line, and at the core y normal to {111}. The crystal's nearest neighbours are 2.45 Å apart. A Löwdin charge depends on its basis, and suits only a comparison of the two places.", "clean_core": {"period_ang": 4.01, "in_8.01_ang_of_line": {"rings_of_3_4_5_or_7_atoms": {}, "atoms_without_their_four_usual_neighbours": {"Se bonded to 3 Zn": 2, "Zn bonded to 3 Se": 2}}, "shortest_and_longest_bonds_ang": {"Zn–Se": [2.31, 2.59]}, "least_and_greatest_bond_angle_deg": [86, 135]}, "at_the_core": {"ang_from_the_core's_middle": 2.7, "clean_site's_Voronoi_volume_percent_over_the_crystal's": 0.1, "clean_site's_neighbours": {"Se": 4}, "electron's_potential_energy_at_the_clean_site_over_the_far_atoms'_eV": 0.13, "nearest_atoms": "4 Se at 2.58–2.72 Å", "ang_off_its_site": 0.09, "host_atoms_that_moved_over_0.3_bonds": 0, "Lowdin_charge_e": 0.41, "moment_added_to_the_cell_muB": 0.0, "charge_correction_eV": 0.08, "atoms": ["In 0.00 0.00 0.00", "Se 1.40 -0.87 1.98", "Se -2.09 -0.79 -1.29", "Se -0.07 2.56 0.70", "Se 1.36 -0.81 -2.21", "Se -1.93 -0.71 2.77", "Zn -1.24 3.39 -1.26", "Zn 1.39 -3.29 1.46", "Zn -3.84 0.39 -0.31", "Zn -2.13 -3.23 -0.98", "Zn 2.30 3.34 0.46", "Zn -0.06 0.04 4.11", "Zn 0.03 0.03 -4.12", "Se -0.07 2.45 -3.32", "Zn 3.66 0.08 1.95", "Zn 3.64 0.08 -2.06", "Se -0.94 -4.01 1.05", "Zn 1.35 -3.27 -2.56"]}, "in_the_perfect_crystal": {"nearest_atoms": "4 Se at 2.59 Å", "ang_off_its_site": 0.0, "host_atoms_that_moved_over_0.3_bonds": 0, "Lowdin_charge_e": 0.41, "moment_added_to_the_cell_muB": 0.0, "charge_correction_eV": 0.08, "atoms": ["In 0.00 0.00 0.00", "Se 1.22 -0.86 -2.11", "Se 1.22 -0.86 2.11", "Se 0.00 2.59 0.00", "Se -2.44 -0.86 0.00", "Zn -0.03 0.02 -4.08", "Zn -0.03 0.02 4.08", "Zn 3.55 0.02 -2.02", "Zn -1.20 3.32 -2.07", "Zn 3.55 0.02 2.02", "Zn -3.53 0.02 2.07", "Zn -3.53 0.02 -2.07", "Zn -2.33 -3.36 0.00", "Zn -1.20 3.32 2.07", "Zn 1.16 -3.36 2.02", "Zn 2.39 3.32 0.00", "Zn 1.17 -3.36 -2.02"]}}, "run_times": ["r²SCAN relaxation of the host alone in the dipole's cell, with a search for lower electronic states, in our DFT code (576 atoms): 44 s on one H100.", "a search of a defect's sites and shapes, with the learned potential PET-MAD, 2 runs (576 atoms): 206 to 324 s each on 16 vCPUs (AMD EPYC, AMD EPYC 9755).", "r²SCAN relaxation of the defect in the dipole's cell, with a search for lower electronic states, in our DFT code, 22 runs (576 atoms): 46 to 137 s each on one H100.", "relaxations with a learned potential, and not DFT, 8 runs (576 atoms): 3 to 18 s each on one shared H100.", "r²SCAN relaxation of the host after the guest has left, in the dipole's cell, with a search for lower electronic states, in our DFT code, 3 runs (576 atoms): 51 to 59 s each on one H100.", "HSE06 single point of the defect in the dipole's cell, with a search for lower electronic states, in our DFT code, 3 runs (576 atoms): 98 to 102 s each on one H100.", "HSE06 single point of the host alone in the dipole's cell, with a search for lower electronic states, in our DFT code (576 atoms): 98 s on one H100.", "r²SCAN relaxation of carriers that the clean core traps, in the dipole's cell, with a search for lower electronic states, in our DFT code, 8 runs (576 atoms): 47 to 140 s each on one H100.", "dielectric-dependent r²SCAN hybrid single point of the defect in the dipole's cell, with a search for lower electronic states, in our DFT code (576 atoms): 139 s on one H100.", "dielectric-dependent r²SCAN hybrid single point of the host alone in the dipole's cell, with a search for lower electronic states, in our DFT code (576 atoms): 144 s on one H100.", "r²SCAN relaxation of the host alone in the perfect supercell, with a search for lower electronic states, in our DFT code (576 atoms): 46 s on one H100.", "r²SCAN relaxation of the defect in the perfect supercell, with a search for lower electronic states, in our DFT code, 6 runs (576 atoms): 44 to 99 s each on one H100.", "HSE06 single point of the defect in the perfect supercell, with a search for lower electronic states, in our DFT code, 2 runs (576 atoms): 100 to 101 s each on one H100.", "HSE06 single point of the host alone in the perfect supercell, with a search for lower electronic states, in our DFT code (576 atoms): 96 s on one H100.", "dielectric-dependent r²SCAN hybrid single point of the defect in the perfect supercell, with a search for lower electronic states, in our DFT code (576 atoms): 134 s on one H100.", "dielectric-dependent r²SCAN hybrid single point of the host alone in the perfect supercell, with a search for lower electronic states, in our DFT code (576 atoms): 143 s on one H100."]}